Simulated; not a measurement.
{"series": "Ge on P in AlP", "what_changes": "the dopant's concentration, and with it the shape of its ordered array", "about": "These values are gathered from the members' own records, and the series may have further members that aren't given here. A pair of members is compared in the methods that have both. The methods disagree on it if two put it in opposite orders, each by more than any stated margin, and it's otherwise too close to tell if one is within that margin. Signs are counted likewise. A percentage is null where the mean size is within the margin. Agreement between methods doesn't show that they're right.", "quantities": [{"quantity": "the lattice's mean linear strain over the dopants' density, in Å³", "methods_and_checks": ["r²SCAN in VASP 6.6.1 (our patched build): the stress of an ordered supercell, relaxed at the undoped lattice, over the host's stiffness. Against measured lattices, for 17 dopants in Si, Ge, diamond, GaAs, GaSb and two oxides, the median error in the strain over the dopants' density was 0.25 Å³, or 9%, with every sign right, which passed our check. In those oxides, Nb's in SrTiO₃ was 1% too large, and Sn's in In₂O₃ 37% too small. It has no layered host."], "members": [{"member": "1.56% of the P sites (3.8×10²⁰ cm⁻³)", "note": "It lowers its site's symmetry to the point group 3m. Another site or form lies close, and the other methods might prefer it. In r²SCAN, TASK and LAK it has a moment. In r²SCAN, TASK and LAK a band edge isn't well defined.", "r²SCAN": 2.49}, {"member": "3.12% of the P sites (7.6×10²⁰ cm⁻³)", "note": "Another site or form lies close, and the other methods might prefer it. In HSE06, r²SCAN, TASK and LAK it has a moment. In HSE06, r²SCAN, TASK and LAK its carriers are neither clearly free nor clearly bound. In HSE06, r²SCAN, TASK and LAK a band edge isn't well defined.", "r²SCAN": 2.34}, {"member": "6.25% of the P sites (1.5×10²¹ cm⁻³)", "note": "In HSE06, r²SCAN, TASK and LAK its carriers are neither clearly free nor clearly bound. In HSE06, r²SCAN, TASK and LAK a band edge isn't well defined.", "r²SCAN": 2.24}]}]}